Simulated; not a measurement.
{"step": "CHNH2* → CNH2* + H*", "face": "hexagonal MoSi₂(10-11)", "about": "Part of a network of reactions for the thermal atomic layer deposition of MoSi2 on itself. The slab was cut from the crystal at rev-vdW-DF2's lattice (a = 4.612, c = 6.600 Å), and is 6.8 Å thick, with its lowest 45% of atoms held and Si outermost. In rev-vdW-DF2 it had the lowest surface energy, by only 0.7%, of 24 endings of 6 low-index faces that aren't polar, each in its smallest cell, at chemical potentials midway between those of the film's equilibria with its two neighbouring solids. In rev-vdW-DF2's tests of this slab with Cl, CO and an adatom, a finer k-mesh than the energies' moved an energy of adsorption by up to 0.02 eV (1.5%), a wider cell (where the site was the same) by 0.02 eV (1.3%), and more held layers by 0.03 eV (2.0%), where the percentages are of those energies' mean size. The solid MoSi2 of a cycle's reactions is the usual form, against which this one's static energy is +0.028 eV an atom in rev-vdW-DF2. The film is taken to be this form of the crystal, though it may grow in another, or be amorphous.", "method": "Plane-wave PAW DFT in our DFT code. rev-vdW-DF2 made the structures and vibrations, from starts that learned potentials proposed, and r²SCAN+rVV10, optB88-vdW and RPBE are single points on those structures. optB88-vdW is close kin to rev-vdW-DF2, so their agreement shows little, and RPBE has no dispersion, so it binds large fragments too weakly. A star marks what is adsorbed. Each fragment is alone in its cell on a clean face, where a film that grows is crowded and rough. Energies are electronic, with no zero-point energy unless they say so. The slab is Mo18Si42, with its lowest 27 atoms held, in a cell of 1.07 nm² by 22.5 Å, with a dipole correction. Its k-mesh is 2×2 shifted for structures and 3×3 for energies, which are extrapolated from a Gaussian smearing of 0.2 eV. Each energy had a search for lower electronic states. rev-vdW-DF2's also tested for a magnet, and the other methods have spin only where it found one. Wavenumbers are with the slab held still, so by the reduced mass the stretch of a bond to one of its atoms is too low, by up to about half where that atom is much the lighter. Reactants and products are each at their lowest found, and apart, from runs that aren't among those timed here. Atoms count as bonded within 1.22 times the sum of their covalent radii plus 0.1 Å, and hollows of different stacking aren't told apart.", "search": "The learned potential PET-MAD began 18 scans and 40 guesses with the bonds half made, and refined the lowest, which it also tried at 24 other places. Another learned potential climbed from 32 copies of the lowest tops. DFT tried 2 of the lowest paths, and a lower one may exist. Moves between sites and conformers are taken to be faster than the step. One calculator jumped between all these structures, which is the likely cause of any warning on its trajectory's energy.", "known_errors": ["Against 15 barriers of small molecules on Ru, Rh, Ir and NiAl, derived from measurements (three are those of functionals that match molecular beams, one of them RPBE), the mean absolute error was 0.41 eV (46% of the mean size) in rev-vdW-DF2, 0.50 (55%) in r²SCAN+rVV10, 0.35 (39%) in optB88-vdW and 0.16 (18%) in RPBE. On average rev-vdW-DF2 put the 7 from the gas 0.56 eV (77%) too low, the 5 splittings on the surface 0.29 eV (31%) too low and the 3 recombinations 0.28 eV (22%) too high. In rev-vdW-DF2, 29 differences between them of over 0.2 eV (0.87 on average) were 58% off, and 86% had the right sign. So rev-vdW-DF2 missed our pass mark (0.2 eV and 25%, with differences under 50% off and 85% right in sign). RPBE met it. Trends between faces are barely tested. No measured case had a halogen, a precursor or a large ligand, or was on Mo or a silicide.", "A random 162 steps were searched again on PET-MAD alone, about three times as hard and from another seed. In rev-vdW-DF2 its top was over 0.1 eV lower (about 14% of a typical barrier) in 24, and that much higher in 11. Only 10 of the lower ones were converged saddles that lead to the products, and those were at most 0.5 eV lower.", "As a test of the program alone, VASP made r²SCAN+rVV10 single points on the same structures for 1099 steps of smaller fragments without spin. Its barriers differed from our DFT code's by a mean 0.004 eV (0.6% of their mean size), and by at most 0.03."], "outcome": "The top is a saddle that was converged on DFT's forces, with a negative curvature along its mode. DFT relaxations from its two sides gave the structures before and after it. Those could stop at 0.05 eV/Å, so either may be a shelf and no true minimum.", "top_above_the_reactants_eV": {"rev-vdW-DF2": 0.71, "r²SCAN+rVV10": 0.77, "optB88-vdW": 0.73, "RPBE": 0.69, "range": "0.08 eV, 11% of their mean size (0.06 eV without RPBE)"}, "reaction_energy_eV": {"rev-vdW-DF2": 0.06, "r²SCAN+rVV10": 0.06, "optB88-vdW": 0.03, "RPBE": 0.04, "range": "0.03 eV, of values near zero (0.03 eV without RPBE)", "signs": "too near zero to tell"}, "rates": {"about": "By transition-state theory, at kT/h over the highest in free energy of the top and the two sides, with no tunnelling, diffusion or count of equivalent paths. Where two fragments meet, a constant is per site, and is to be multiplied by both coverages. The adsorbate's atoms vibrate harmonically on a rigid slab, with imaginary modes and those under 50 cm⁻¹ raised to that, which understates the entropy of what is loosely bound.", "°C": [200, 300, 400], "forward": {"rev-vdW-DF2_zero_point_change_to_the_top_eV": -0.18, "rev-vdW-DF2_prefactor_over_the_top_at_300_°C_per_s": "3.3e+13", "log10_rate_constant_per_s": {"rev-vdW-DF2": [7.8, 8.9, 9.7], "r²SCAN+rVV10": [7.0, 8.3, 9.2], "optB88-vdW": [7.5, 8.6, 9.5], "RPBE": [7.9, 9.0, 9.8], "range": [0.9, 0.7, 0.6], "range_without_RPBE": [0.8, 0.6, 0.5]}}, "backward": {"rev-vdW-DF2_zero_point_change_to_the_top_eV": -0.04, "rev-vdW-DF2_prefactor_over_the_top_at_300_°C_per_s": "8.8e+12", "log10_rate_constant_per_s": {"rev-vdW-DF2": [6.4, 7.6, 8.5], "r²SCAN+rVV10": [5.7, 7.0, 8.0], "optB88-vdW": [5.8, 7.1, 8.0], "RPBE": [6.4, 7.6, 8.4], "range": [0.7, 0.6, 0.5], "range_without_RPBE": [0.7, 0.6, 0.5]}}}, "in_rev-vdW-DF2": {"apart": {"CHNH2*": "C to 1 Mo and 1 Si; N to 1 Si", "CNH2*": "C to 1 Mo and 1 Si", "H*": "H to 1 Mo and 1 Si"}, "along_the_path": {"before": {"eV_against_the_top_on_the_structures_mesh": -0.13, "parting_C1–H2_Å": 1.14, "bonded": "C to 1 Mo and 1 Si; H to 1 Mo"}, "top": {"eV_against_the_top_on_the_structures_mesh": 0.0, "parting_C1–H2_Å": 1.57, "bonded": "C to 1 Mo and 1 Si; H to 1 Mo"}, "after": {"eV_against_the_top_on_the_structures_mesh": -0.08, "parting_C1–H2_Å": 2.08, "bonded": "C to 1 Mo and 1 Si; H to 1 Mo and 1 Si"}}, "at_the_top": {"bonds_to_the_slab_Å": {"C1–Si(s)": [1.91], "C1–Mo(s)": [2.13], "H2–Mo(s)": [1.78]}, "own_bonds_Å": {"C1–N3": 1.33, "N3–H4": 1.02, "N3–H5": 1.02}, "bader_charge_e": -0.77, "bader_charges_e": {"C1": -0.29, "H2": -0.14, "N3": -1.14, "H4": 0.4, "H5": 0.4}, "work_function_eV": {"clean": 5.07, "with_it": 4.19}, "d_band_centre_of_the_bonded_atoms_when_clean_eV": -0.1, "largest_move_of_a_slab_atom_Å": 0.52, "wavenumbers_cm-1": "624i 99 213 358 444 476 501 565 593 1141 1363 1588 1667 3359 3474", "structure_Å": "C1 0.00 0.00 0.63; H2 0.03 1.55 0.36; N3 0.53 -0.25 1.83; H4 1.50 0.00 2.03; H5 0.03 -0.77 2.55; Mo(s) 0.82 0.90 -1.10; Si(s) -1.74 -0.57 0.11"}}, "run_times": ["a search for a fragment's poses with the learned potential PET-MAD (65 atoms): 173 s on 16 vCPUs (Intel Xeon).", "a search for a step's saddles with the learned potential PET-MAD (65 atoms): 934 s on 16 vCPUs (Intel Xeon).", "rev-vdW-DF2 search for a saddle and its ends in our DFT code, with the learned potential PET-MAD choosing the steps (65 atoms): 616 s on 16 vCPUs (Intel Xeon).", "rev-vdW-DF2 relaxation of a slab in our DFT code (60 atoms): 35 s on 16 vCPUs (Intel Xeon).", "rev-vdW-DF2 single point on a slab in our DFT code, with a search for lower electronic states, 3 runs (60 to 65 atoms): 17 to 202 s each on 16 vCPUs (AMD EPYC).", "r²SCAN+rVV10 single point on a slab in our DFT code, with a search for lower electronic states, 2 runs (60 to 65 atoms): 61 to 106 s each on 16 vCPUs (AMD EPYC, Intel Xeon).", "optB88-vdW single point on a slab in our DFT code, with a search for lower electronic states, 2 runs (60 to 65 atoms): 91 to 101 s each on 16 vCPUs (Intel Xeon).", "RPBE single point on a slab in our DFT code, with a search for lower electronic states, 2 runs (60 to 65 atoms): 16 to 34 s each on 16 vCPUs (AMD EPYC, Intel Xeon).", "searches for saddles and their ends with a learned potential, and not DFT (65 atoms): 24 s on one shared H100.", "rev-vdW-DF2 force constants of an adsorbate by finite differences in our DFT code (65 atoms): 307 s on 16 vCPUs (AMD EPYC)."]}